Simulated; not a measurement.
{"formula": "V2FeGa", "space_group": "Ama2", "property": "magnetic moments under pressure", "method": {"name": "r²SCAN, from cells of slightly less and more volume with the shape and atoms relaxed, at 0 K", "program": "dft", "known_error": "In our tests of r²SCAN on three strongly magnetic metals, the net moment's fall with pressure was within 12% of the measured one in two of them, but three times too small in YFe₂, and in 29 crystals whose d ln m/d ln V was 1 or more, another meta-GGA found no magnetic order in half, and typically differed by a factor of two in the rest."}, "notes": ["The remaining notes are on the crystal's structure and ground state.", "r²SCAN puts the magnetic metals Cr, Fe and Co too low in energy beside many of their compounds, so one that has been made can seem unstable, most of all where that element is among its competing phases.", "r²SCAN can give a metal moments that are too large, or that the real one lacks, and can choose the wrong order."], "structure": {"cell": {"a": 4.64, "b": 6.671, "c": 6.642}, "sites": [["V", "4a", 0, 0, 0], ["V", "4b", 0.25, 0.1207, 0.373], ["Fe", "4b", 0.25, 0.3736, 0.1211], ["Ga", "4b", 0.25, 0.2458, 0.7476]], "relaxed_in": "r²SCAN", "starting_structure": "a calculated one from the Alexandria database"}, "values": {"log_moment_slope_with_log_volume": 2.97, "hydrostatic_bulk_modulus_GPa": 150}, "ground_state": {"method": "r²SCAN", "program": "dft", "energy_above_hull_meV_per_atom": 51, "magnetic_order": "ferrimagnetic"}, "notes_on_the_results": {"notes": ["With 2% less and more volume (steps of 0.02 in ln V), and the shape and atoms relaxed, in the same magnetic order, the pressure changes by +3.13 and −2.85 GPa, which is a bulk modulus of 150 GPa. Each 1% of volume changes a by 0.37%, b by 0.33% and c by 0.29%.", "The integral of the spin density's size, which is 0.96 μB per atom, changes by −6.00% when squeezed and by +5.86% when stretched, so d ln m/d ln V is 2.97. The net moment changes by −0.019 and +0.016 μB per formula unit."]}, "run_times": {"this_property": ["r²SCAN relaxation in a fixed cell, 6 runs (8 atoms, 864 k-points, spin-polarised): from 18 s (2 steps) to 74 s (4 steps) on 16 vCPUs, summing to 4.9 min."]}}